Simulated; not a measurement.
{"formula": "Pd5Cu2Au5", "space_group": "C2/m", "property": "Mössbauer parameters", "of": {"nucleus": "197Au"}, "method": {"name": "r²SCAN", "program": "dft", "known_error": "Those of linear gold(I) were 11 to 38% too small, and those of square-planar gold(III) up to 1.9 mm/s off, most of all where the measured one is near zero."}, "notes": ["Spin–orbit coupling is left out, which can move the gradients at and beside Au. In our tests it moved some heavy elements' by next to nothing, and Bi's in Bi₂Se₃ by over half.", "Where the asymmetry is near 1, the signs and Vzz's axis say little."], "caution": "Some of these results are doubtful; see the notes after them.", "values": {"sites": {"Au1": {"isomer_shift_mm_per_s": null, "quadrupole_splitting_mm_per_s": -0.08}, "Au2": {"isomer_shift_mm_per_s": null, "quadrupole_splitting_mm_per_s": -0.33, "Vzz_1e21_V_per_m2": -2.88, "asymmetry": 0.76, "Vzz_axis": "at 56° to its shortest bond (to Cu)"}, "Au3": {"isomer_shift_mm_per_s": null, "quadrupole_splitting_mm_per_s": 0.39, "Vzz_1e21_V_per_m2": 3.16, "asymmetry": 1.0}}}, "structure": {"cell": {"a": 12.029, "b": 3.956, "c": 8.776, "beta": 117.46}, "sites": [["Pd", "2a", 0, 0, 0], ["Pd", "4i", 0.0912, 0, 0.7647], ["Pd", "4i", 0.1673, 0, 0.5002], ["Cu", "4i", 0.3344, 0, 0.0012], ["Au", "2d", 0, 0.5, 0.5], ["Au", "4i", 0.2484, 0, 0.2348], ["Au", "4i", 0.4201, 0, 0.7565]], "relaxed_in": "r²SCAN", "starting_structure": "a calculated one from the Alexandria database"}, "ground_state": {"method": "r²SCAN", "program": "dft", "energy_above_hull_meV_per_atom": 17, "magnetic_order": "none"}, "notes_on_the_results": {"notes": ["The parameters are for atoms at rest. Velocities are for the γ ray of 77.3 keV. The splitting has the sign of eQVzz, for the ground level's tabulated quadrupole moment Q of +547 mb (Stone, IAEA, INDC(NDS)-0833, 2021). A site's number counts its element's sites in the structure's order.", "At Au1 the isomer shift comes out as +0.37 mm/s.", "At Au1, a coarser mesh of k-points changes the quadrupole splitting by 0.03 mm/s.", "So its gradient, in 10²¹ V/m², isn't given as a value: Vzz = −0.76 at 38° to its shortest bond (to Au) and η = 0.08.", "At Au2 the isomer shift comes out as +0.89 mm/s.", "At Au2, a coarser mesh of k-points changes the quadrupole splitting by 0.02 mm/s.", "At Au3 the isomer shift comes out as +0.79 mm/s.", "At Au3 the asymmetry is so near 1 that the quadrupole splitting and Vzz have no sign.", "By Löwdin's projections in the DFT code, Au1's d orbitals hold 9.73 electrons, and dxy + dx²−y² − (dxz + dyz)/2 − dz² is +0.01, with z along the axis of Vzz; Au2's d orbitals hold 9.74 electrons, and dxy + dx²−y² − (dxz + dyz)/2 − dz² is +0.01, with z along the axis of Vzz; Au3's d orbitals hold 9.73 electrons, and dxy + dx²−y² − (dxz + dyz)/2 − dz² is 0.00, with z along the axis of Vzz. These counts move charge from anions to cations, so they compare only between sites with like neighbours, and to about 0.03 electron. A positive imbalance makes Vzz more positive, but uneven p orbitals, which aren't counted, often outweigh it.", "The isomer shift is against a source in Pt, from the density at the nucleus by a straight line that is fitted to the measured shifts of 12 sites. It misses those by nearly a fifth of their range, so the shift isn't given as a value."]}, "run_times": {"this_property": ["r²SCAN single point with electric field gradients (12 atoms, 1,120 k-points): 79 s on 16 vCPUs (Intel Xeon).", "r²SCAN single point with electric field gradients on a coarser k-mesh as a check (12 atoms, 525 k-points): 70 s on 4 vCPUs (Intel Xeon).", "r²SCAN single point (12 atoms, 525 k-points): 28 s on 16 vCPUs (AMD EPYC).", "Together these used 33 vCPU-minutes."]}}